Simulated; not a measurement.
{"formula": "BeO", "space_group": "P6_3mc", "property": "the electronic permittivity and Born charges in a chosen functional, on the same structure", "method": {"name": "the electrons' response, starting from the crystal as relaxed in r²SCAN", "program": "our DFT code", "settings": {"functional": "r2scan"}, "run_in": "r²SCAN", "as_run": ["Our DFT code calculated the response to a field by perturbation theory in r²SCAN, on the structure from r²SCAN."], "by_quantity": ["birefringence: r²SCAN, on the structure from r²SCAN, of the electrons alone, at long wavelengths; in size", "electronic permittivity: r²SCAN, on the structure from r²SCAN", "refractive index: r²SCAN, on the structure from r²SCAN, of the electrons alone, at long wavelengths"], "in_general": "Perturbation theory in the chosen functional, with no U, gives the electrons' response to a uniform field, with local fields and exchange and correlation. The structure and magnetic order stay the ground state's, so a difference between functionals is the electrons' alone. Against about 20 crystals' measurements, the mean permittivity in PBEsol was typically 10% high, in r²SCAN 4% high and in HSE06 2% off, more at narrow gaps. Our DFT code, or in a repeat VASP, gives the permittivity and the Born charges, and our own scripts impose the crystal's symmetry and the charges' sum rule, and take square roots for the indices."}, "notes": ["Our DFT code calculated the response to a field by perturbation theory in r²SCAN, on the structure from r²SCAN."], "values": {"electronic_permittivity_in_r²SCAN": 2.95, "refractive_index_in_r²SCAN": 1.717, "birefringence_in_r²SCAN": 0.016}, "structure": {"cell": {"a": 2.69, "c": 4.37}, "sites": [["Be", "2b", "1/3", "2/3", 0], ["O", "2b", "1/3", "2/3", 0.3777]], "relaxed_in": "r²SCAN", "starting_structure": "a measured one from the Crystallography Open Database"}, "notes_on_the_results": {"notes": ["Electronic permittivity ε∞, with the ions held: 2.93 in the plane of a and b and 2.98 along c, with a mean of 2.95. Well below the gap and above the vibrations, the mean gives a refractive index of 1.717, and the birefringence is 0.016, with the higher index for a field along c.", "Born charges in e, as means over directions: Be +1.83, O −1.83."]}, "run_times": {"this_calculation": ["Our DFT code, r²SCAN single point (4 atoms, 486 k-points): 1 s on 4 vCPUs (Intel Xeon).", "Our DFT code, r²SCAN DFPT permittivity and Born charges with their ground state (4 atoms, 486 k-points): 9 s on 4 vCPUs (Intel Xeon).", "Together these used 40 vCPU-seconds."]}}